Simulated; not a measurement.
{"formula": "Ag3As", "space_group": "Pm-3m", "property": "electric field gradients and quadrupole couplings", "method": {"name": "r²SCAN", "program": "dft", "known_error": "In our tests on 74 crystals, 83 quadrupole couplings of various elements lay typically 10% from the measured ones, and within 25% four times in five, though small ones can be far off."}, "notes": ["Vzz at other sites: As 0 by symmetry."], "caution": "Some of these results are doubtful; see the notes after them.", "structure": {"cell": {"a": 4.132}, "sites": [["Ag", "3c", 0, 0.5, 0.5], ["As", "1a", 0, 0, 0]], "relaxed_in": "r²SCAN", "starting_structure": "a calculated one from the Alexandria database"}, "values": {"sites": null}, "ground_state": {"method": "r²SCAN", "program": "dft", "energy_above_hull_meV_per_atom": 97, "magnetic_order": "none"}, "notes_on_the_results": {"notes": ["The gradients are for atoms at rest. Vzz is the tensor's principal value of largest size, in 10²¹ V/m², and η its asymmetry. None is given as a value, since a gradient at Ag didn't settle.", "The gradient at Ag didn't settle, since its Vzz of about −0.89 changes by 0.28 on a coarser mesh of k-points.", "At another element's site that isn't called unsure, a coarser mesh of k-points may change the gradient by up to a quarter, or by 0.04 × 10²¹ V/m² where it is small.", "The remaining notes are on the crystal's structure and ground state.", "Another structure of this formula, one built by analogy with a form of Ag₃Sb, in space group Pmmn, lies 11 meV per atom below the crystal."]}, "run_times": {"this_property": ["r²SCAN single point with electric field gradients, 2 runs (4 atoms): 25 s (5,488 k-points) and 38 s (13,718 k-points) on 4 vCPUs (Intel Xeon)."]}}